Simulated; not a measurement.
{"formula": "RbNi(CO3)2", "space_group": "C2/c", "property": "altermagnetism and spin splitting", "method": {"name": "r²SCAN+U (U = 2.4 eV on Ni)", "program": "dft", "known_error": "Its classing of a given order agreed with a second analysis for all 137 antiferromagnets in our tests, so it is as sure as the calculated order and structure."}, "notes": ["These values belong to the calculated collinear order, which may well not be the real one, and another order would have others.", "The remaining notes are on the crystal's structure and ground state.", "r²SCAN+U can choose the wrong magnetic order, or give one to a crystal that really has none."], "caution": "The crystal's structure or ground state is in some doubt; see the notes after the results.", "structure": {"cell": {"a": 8.431, "b": 9.283, "c": 6.935, "beta": 111.89}, "sites": [["Rb", "4e", 0, 0.1011, 0.25], ["Ni", "4e", 0, 0.6546, 0.25], ["C", "8f", 0.1995, 0.3924, 0.2041], ["O", "8f", 0.0705, 0.3404, 0.0586], ["O", "8f", 0.1573, 0.1732, 0.7235], ["O", "8f", 0.1911, 0.4878, 0.7923]], "relaxed_in": "r²SCAN+U (U = 2.4 eV on Ni)", "starting_structure": "a calculated one from the Alexandria database"}, "values": {"is_altermagnet": false, "largest_spin_moment_within_a_sphere_μB": 1.66}, "ground_state": {"method": "r²SCAN+U", "program": "dft", "energy_above_hull_meV_per_atom": 88, "magnetic_order": "antiferromagnetic", "kind_of_order_is_decided_in_this_method": false}, "notes_on_the_results": {"notes": ["In the calculated order, spins are opposed in all of the Ni–Ni pairs at 4.50 Å and in all at 4.69 Å. The real crystal's pattern can be another.", "It isn't an altermagnet, since an inversion takes one spin's atoms to the other's, which makes the two spins' bands the same at every k-point. None of the orders that were searched is one.", "The remaining notes are on the crystal's structure and ground state.", "The magnetic order is undecided, since the lowest states are too close to rank with confidence.", "The crystal comes out as a metal with its U, which suits insulators: a U favours moments, and an order of charges or orbitals that would open a gap can be missed."]}}